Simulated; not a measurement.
{"formula": "Y2Ni3CuP4", "space_group": "P-4m2", "property": "electric field gradients and quadrupole couplings", "method": {"name": "r²SCAN", "program": "our DFT code", "known_error": "In our tests on 74 crystals, 83 quadrupole couplings of various elements lay typically 10% from the measured ones, and within 25% four times in five, though small ones can be far off."}, "notes": ["The gradients are for atoms at rest. Vzz is the tensor's principal value of largest size. A coupling is the size of eQVzz/h, for the isotope's tabulated quadrupole moment Q (Stone, IAEA, INDC(NDS)-0833, 2021). A site's number counts its element's sites in the structure's order."], "caution": "Some of these results are doubtful; see the notes after them.", "values": {"sites": {"Y": {"Vzz_1e21_V_per_m2": -0.65, "asymmetry": 0.62}, "Ni1": {"Vzz_1e21_V_per_m2": 0.65, "asymmetry": 0.0, "isotope": "61Ni", "quadrupole_coupling_size_MHz": 2.55, "highest_NQR_line_MHz": 1.27}, "Ni2": {"Vzz_1e21_V_per_m2": 0.36, "asymmetry": 0.76, "isotope": "61Ni", "quadrupole_coupling_size_MHz": 1.43, "highest_NQR_line_MHz": 0.779}, "Cu": {"Vzz_1e21_V_per_m2": 0.47, "asymmetry": 0.0, "Vzz_axis": "along c", "isotope": "63Cu", "quadrupole_coupling_size_MHz": 2.49, "highest_NQR_line_MHz": 1.24}, "P1": {"Vzz_1e21_V_per_m2": -5.34, "asymmetry": 0.0}, "P2": {"Vzz_1e21_V_per_m2": -5.3, "asymmetry": 0.0}, "P3": {"Vzz_1e21_V_per_m2": -0.66, "asymmetry": 0.19}}}, "structure": {"cell": {"a": 3.985, "c": 9.099}, "sites": [["Y", "2g", 0, 0.5, 0.2544], ["Ni", "1a", 0, 0, 0], ["Ni", "2g", 0, 0.5, 0.6141], ["Cu", "1b", 0.5, 0.5, 0], ["P", "1c", 0.5, 0.5, 0.5], ["P", "1d", 0, 0, 0.5], ["P", "2g", 0, 0.5, 0.8638]], "relaxed_in": "r²SCAN", "starting_structure": "a calculated one from the Alexandria database"}, "ground_state": {"method": "r²SCAN", "program": "our DFT code", "energy_above_hull_meV_per_atom": 36, "magnetic_order": "none"}, "notes_on_the_results": {"notes": ["At Cu, a coarser mesh of k-points changes the gradient by 7%.", "By Löwdin's projections, Cu's d orbitals hold 9.69 electrons, and dxy + dx²−y² − (dxz + dyz)/2 − dz² is +0.02, with z along the axis of Vzz. These counts move charge from anions to cations, so they compare only between sites with like neighbours, and to about 0.03 electron. A positive imbalance makes Vzz more positive, but uneven p orbitals, which aren't counted, often outweigh it.", "The gradient at Ni1 and Ni2 is less sure than the known error says. In our repeats of gradients over 0.3 × 10²¹ V/m² that passed our other checks, our DFT code's and VASP's sizes differed by over a quarter at 17 of 48 sites of Ni and 12 of 44 of Ir, against 4% of all others.", "At Y, Ni1, Ni2, P1, P2 and P3, a coarser mesh of k-points may change the gradient by up to a quarter, or by 0.04 × 10²¹ V/m² where it is small."]}, "run_times": {"this_property": ["Our DFT code, r²SCAN single point with electric field gradients (10 atoms, 2,700 k-points): 32 s on 16 vCPUs (AMD EPYC).", "Our DFT code, r²SCAN single point with electric field gradients (10 atoms, 1,280 k-points): 58 s on 4 vCPUs (AMD EPYC).", "Our DFT code, r²SCAN single point (10 atoms, 600 k-points): 44 s on 4 vCPUs (AMD EPYC).", "Together these used 15 vCPU-minutes."]}}